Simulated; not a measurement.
{"formula": "CaMg(CO3)2", "space_group": "R-3", "property": "the electronic and static permittivities, Born charges and optical vibrations at Γ", "method": {"name": "the dielectric response, starting from the crystal as relaxed in BLYP", "program": "our DFT code", "run_in": "BLYP", "as_run": ["Our DFT code calculated the response to a field and the vibrations at Γ by perturbation theory in BLYP, for the relaxed crystal."], "by_quantity": ["birefringence: BLYP, of the electrons alone, at long wavelengths; in size", "refractive index: BLYP, of the electrons alone, at long wavelengths"], "in_general": "Perturbation theory gives the electronic permittivity and, except in most magnets, the Born charges. Where it can't take the ground state's functional, another stands in. Harmonic vibrations give the ions' part. Against measurements, r²SCAN's electronic permittivity was typically 5% off (HSE06's 2%), at worst 31% high or 66% low, and the top frequency 3%. Across 120 crystals, r²SCAN's static permittivity was typically 4% off below 20, and 21% above. Our DFT code gives the electrons' response and force constants. A repeat uses VASP. Our own scripts take slopes where runs give only forces or Berry phases, impose symmetry and sum rules, find the modes, and apply Gonze and Lee's formulas."}, "notes": ["Our DFT code calculated the response to a field and the vibrations at Γ by perturbation theory in BLYP, for the relaxed crystal."], "values": {"electronic_permittivity": 2.71, "static_permittivity": 8.0, "refractive_index": 1.647, "birefringence": 0.185, "lowest_optical_vibration_at_Γ_in_cm⁻¹": 158, "highest_vibration_at_Γ_without_the_longitudinal_shift_in_cm⁻¹": 1369, "highest_vibration_at_Γ_with_the_longitudinal_shift_in_cm⁻¹": 1498}, "structure": {"cell": {"a": 4.883, "c": 16.381}, "sites": [["Ca", "3a", 0, 0, 0], ["Mg", "3b", 0, 0, 0.5], ["C", "6c", 0, 0, 0.2427], ["O", "18f", 0.0331, 0.2808, 0.2437]], "relaxed_in": "BLYP", "starting_structure": "a measured one from the Crystallography Open Database"}, "notes_on_the_results": {"notes": ["Electronic permittivity ε∞, with the ions held: 2.91 in the plane of a and b and 2.31 along c, with a mean of 2.71. Well below the gap and above the vibrations, the mean gives a refractive index of 1.647, and the birefringence is 0.185, with the lower index for a field along c.", "Born charges in e, as means over directions: Ca +2.46, Mg +2.30, C +2.18 (principal values +0.35, +3.09 and +3.09), O −1.52 (principal values −2.48, −1.27 and −0.80).", "Static permittivity, with the ions free and the cell held: 8.68 in the plane of a and b and 6.71 along c, with a mean of 8.02. Of the 5.31 that the ions add to the mean, 1.64 comes from the vibration at 308 cm⁻¹ (kinetic energy 64% Mg and 30% O), 1.40 from that at 158 cm⁻¹ (54% O and 42% Ca) and 0.89 from that at 162 cm⁻¹ (65% O and 29% Ca). The polar vibrations' mean frequency, weighted by what each adds and taken over inverse squares, is 210 cm⁻¹.", "Optical vibrations at Γ, without the longitudinal shift, run from 158 to 1369 cm⁻¹, and number 27. The lowest one's kinetic energy is 54% O and 42% Ca, and the highest one's 75% C and 25% O. With the field that a long polar wave brings, the highest frequency in any direction is 1498 cm⁻¹."]}, "run_times": {"this_calculation": ["Our DFT code, BLYP DFPT Γ-point phonons, permittivity and Born charges with their ground state (10 atoms, 98 k-points): 54 s on 16 vCPUs (Intel Xeon)."]}}